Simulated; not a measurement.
{"formula": "Sr3SnRuO7", "space_group": "I4mm", "property": "Mössbauer parameters", "of": {"nucleus": "99Ru"}, "method": {"name": "r²SCAN", "program": "dft", "known_error": "In our tests its isomer shifts missed 11 measured ones by 0.06 mm/s on average, of a range of 1.9."}, "notes": ["The parameters are for atoms at rest. Velocities are for the γ ray of 89.4 keV. The coupling is eQVzz, for the excited level's tabulated quadrupole moment Q of +231 mb (Stone, IAEA, INDC(NDS)-0833, 2021).", "The hyperfine field rests on the calculated magnetic order, leaves out its orbital and dipolar parts, which can be as large, and isn't given as a value. In our tests on two oxides, with parallel spins, it was 0.9 and 2.9 times the measured one.", "The isomer shift is against Ru metal, from the density at the nucleus by a straight line that is fitted to the measured shifts of 11 sites. Four of those are complex ions, which we calculated in salts of our own choice. We haven't compared this nucleus's calculated couplings with measured ones.", "Spin–orbit coupling is left out, which can move the gradients at and beside Sn. In our tests it moved some heavy elements' by next to nothing, and Bi's in Bi₂Se₃ by over half.", "The gradients are those of the magnetic state, whose order, uneven filling of the orbitals or slight distortion can give a site a gradient or an asymmetry that the structure's symmetry forbids.", "The gradient at Ru depends on how its open d shell is filled, which spin–orbit coupling, left out here, can change. In our tests on four salts of Fe with nearly degenerate d orbitals, the splittings were mostly 1.6 to 3 times too large.", "The remaining notes are on the crystal's structure and ground state.", "Without a U, r²SCAN can turn an insulating oxide or halide with moments into a metal.", "The magnetic orders were compared without spin–orbit coupling, which is strong on Ru, and can change which is lowest.", "r²SCAN can give a metal moments that are too large, or that the real one lacks, and can choose the wrong order."], "caution": "Some of these results are doubtful; see the notes after them.", "values": {"sites": {"Ru": {"isomer_shift_mm_per_s": -0.33, "quadrupole_coupling_mm_per_s": -0.36, "Vzz_1e21_V_per_m2": -4.67, "asymmetry": 0, "Vzz_axis": "along c (towards a neighbouring O)", "contact_hyperfine_field_T": null}}}, "structure": {"cell": {"a": 3.982, "c": 20.671}, "sites": [["Sr", "2a", 0, 0, 0], ["Sr", "2a", 0, 0, 0.1806], ["Sr", "2a", 0, 0, 0.3709], ["Sn", "2a", 0, 0, 0.7823], ["Ru", "2a", 0, 0, 0.5844], ["O", "2a", 0, 0, 0.4879], ["O", "2a", 0, 0, 0.6823], ["O", "2a", 0, 0, 0.8823], ["O", "4b", 0, 0.5, 0.086], ["O", "4b", 0, 0.5, 0.2804]], "relaxed_in": "r²SCAN", "starting_structure": "a calculated one, made by putting other elements into a structure from the Materials Project or the Crystallography Open Database and relaxing it with the learned potential PET-OMat"}, "ground_state": {"method": "r²SCAN", "program": "dft", "energy_above_hull_meV_per_atom": 32, "magnetic_order": "ferromagnetic", "kind_of_order_is_decided_in_this_method": false}, "notes_on_the_results": {"notes": ["At Ru, a coarser mesh of k-points changes the quadrupole coupling by 0.05 mm/s.", "At Ru the calculation gives a contact hyperfine field of −36.7 T, counted as positive along the crystal's net spin moment.", "By Löwdin's projections, Ru's d orbitals hold 6.24 electrons, and dxy + dx²−y² − (dxz + dyz)/2 − dz² is −0.04, with z along the axis of Vzz. These counts move charge from anions to cations, so they compare only between sites with like neighbours, and to about 0.03 electron. A positive imbalance makes Vzz more positive, but uneven p orbitals, which aren't counted, often outweigh it.", "The remaining notes are on the crystal's structure and ground state.", "The magnetic order is undecided, since the lowest states are too close to rank with confidence."]}, "run_times": {"this_property": ["r²SCAN single point with electric field gradients, 2 runs (12 atoms, spin-polarised): 29 s (675 k-points) and 48 s (1,152 k-points) on 16 vCPUs (AMD EPYC).", "r²SCAN single point (12 atoms, 1,600 k-points, spin-polarised): 54 s on 16 vCPUs (AMD EPYC).", "Together these used 35 vCPU-minutes."]}}